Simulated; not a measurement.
{"formula": "Nd4Ga2O9", "space_group": "P2_1/c", "property": "band gap", "method": {"name": "HSE06, without phonons or spin–orbit coupling", "program": "our DFT code", "known_error": "In our tests on crystals other than halides to which it gave 4 to 6 eV, HSE06 missed 14 measured band gaps by 0.4 eV on average, nearly always too narrow, and 28 edges of absorption by as much, either way."}, "notes": ["Real 4f levels can lie within the gap, and absorb light below it.", "The remaining notes are on the crystal's structure and ground state.", "Nd is calculated as trivalent, with its 4f electrons held in the core, so their moment and levels are left out. Its PAW file is pslibrary's, regenerated with an added f projector that was set by agreement with VASP."], "structure": {"cell": {"a": 7.789, "b": 11.02, "c": 11.543, "beta": 109.09}, "sites": [["Nd", "4e", 0.0222, 0.1047, 0.2836], ["Nd", "4e", 0.1653, 0.6232, 0.5699], ["Nd", "4e", 0.3342, 0.1205, 0.9107], ["Nd", "4e", 0.4758, 0.5889, 0.1924], ["Ga", "4e", 0.1552, 0.185, 0.6151], ["Ga", "4e", 0.2833, 0.6879, 0.8728], ["O", "4e", 0.0672, 0.0097, 0.8969], ["O", "4e", 0.0677, 0.7486, 0.8865], ["O", "4e", 0.1385, 0.2294, 0.4605], ["O", "4e", 0.2036, 0.0309, 0.6773], ["O", "4e", 0.2659, 0.7261, 0.2319], ["O", "4e", 0.2812, 0.5282, 0.8333], ["O", "4e", 0.2847, 0.2241, 0.2487], ["O", "4e", 0.4227, 0.0055, 0.1053], ["O", "4e", 0.4266, 0.7346, 0.0242]], "relaxed_in": "r²SCAN", "starting_structure": "a calculated one from the Materials Project"}, "values": {"band_gap_eV": 5.18, "gap_type": "direct", "valence_top_at": "Γ", "conduction_bottom_at": "Γ", "least_direct_gap_eV": 5.18}, "ground_state": {"method": "r²SCAN", "program": "our DFT code", "energy_above_hull_meV_per_atom": 14, "band_gap_eV": 4.14, "magnetic_order_without_4f_moments": "none"}, "run_times": {"this_property": ["Our DFT code, HSE06 single point with band energies (60 atoms, 6 k-points, bands at 6 k-points): 11 min on 32 vCPUs (AMD EPYC)."]}}